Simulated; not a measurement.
{"formula": "NbMo3Mn8", "space_group": "P3m1", "property": "magnetic ground state among collinear orders", "method": {"name": "r²SCAN", "program": "dft", "known_error": "On metals of V to Ni other than oxides and halides in our tests, it told rightly whether a magnet has a net moment or is an antiferromagnet in 82 of 96, made strong magnets' net moments 14% too large on average, and gave moments to 13 of 22 that have no magnetic order. Its competing phases and elements may have used any of our builds. Put on one zero, their energies agreed within 0.13 meV per atom in nine of ten, but about one magnetic run in fifty ended in another state."}, "notes": ["The moments are spins alone, and a site's is that within a sphere whose radius is about 0.4 of its atom's shortest bond.", "A label such as Mo3 counts that element's sites, in the structure's order.", "Plain r²SCAN's moments in the antiferromagnetic metals that we tested were about right where the measured ones are large, but 1 to 2 μB too high where those are about 2 μB or less. Plain r²SCAN also gives moments, small or large, to many metals that have no magnetic order."], "caution": "Some of these results are doubtful; see the notes after them.", "structure": {"cell": {"a": 4.95, "c": 7.865}, "sites": [["Nb", "1a", 0, 0, 0], ["Mo", "1a", 0, 0, 0.359], ["Mo", "1b", "1/3", "2/3", 0.5004], ["Mo", "1b", "1/3", "2/3", 0.8508], ["Mn", "1c", "2/3", "1/3", 0.4279], ["Mn", "1c", "2/3", "1/3", 0.9275], ["Mn", "3d", 0.4936, 0.5064, 0.1804], ["Mn", "3d", 0.8396, 0.1604, 0.6757]], "relaxed_in": "r²SCAN", "starting_structure": "a calculated one from the Alexandria database"}, "values": {"magnetic_order": "antiferromagnetic", "kind_of_order_is_decided_in_this_method": true, "net_moment_μB_per_formula_unit": 0.0, "site_moments_μB": {"Nb": [0.05, -0.05], "Mo3": [0.08, -0.08], "Mn1": [2.71, -2.71], "Mn2": [2.84, -2.84], "Mn3": [2.94, -2.94], "Mn4": [2.93, -2.93, 2.9, -2.9]}, "list_of_orders": [{"order": "the ground state's order (spins opposed in 2/3 of the Mn3–Mn3 pairs at 2.38 Å, all of the Mn1–Mn3 pairs at 2.45 Å and all of the Mn1–Mn4 pairs at 2.45 Å)", "energy_meV_per_magnetic_atom": -109}, {"order": "spins opposed in 2/3 of the Mn3–Mn3 pairs at 2.38 Å, 2/3 of the Mn1–Mn3 pairs at 2.45 Å and 2/3 of the Mn1–Mn4 pairs at 2.45 Å", "energy_meV_per_magnetic_atom": -47}, {"order": "spins opposed in none of the Mn3–Mn3 pairs at 2.38 Å, all of the Mn1–Mn3 pairs at 2.45 Å and all of the Mn1–Mn4 pairs at 2.45 Å", "energy_meV_per_magnetic_atom": 0}]}, "ground_state": {"method": "r²SCAN", "program": "dft", "energy_above_hull_meV_per_atom": 86}, "notes_on_the_results": {"notes": ["By their coarse meshes of k-points, the list's energies can be several meV off.", "Spins are opposed in 2/3 of the Mn3–Mn3 pairs at 2.38 Å and in 2/3 of the Mn4–Mn4 pairs at 2.38 Å.", "This is the lowest state found from 67 collinear starts. The list's distances and energies, per Mn, are from rougher runs with fewer k-points, on one structure close to the final one. With the two compared states relaxed and with the full k-points, this state lies 98 meV per Mn below the state that parallel spins led to. Some spins of a parallel start turned over by themselves, so there is no relaxed parallel state to compare with. The list leaves out further states, from +41 up.", "By our own fit to the orders' energies, the couplings compete. So a non-collinear order, which this search leaves out, is likely to be lower.", "In its magnetic order, a distortion strains the crystal by up to 1.0% and shifts atoms by up to 0.07 Å, which is averaged out in the structure that is given."]}}